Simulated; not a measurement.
{"formula": "Sr2AuIn", "space_group": "P4/mmm", "property": "relaxed structure and formation energy", "method": {"name": "r²SCAN", "program": "dft", "known_error": "On alloys and other crystals with few anions or none in our tests, it missed measured formation enthalpies by 0.05 eV per atom and volumes by 1.5% on average. Its competing phases and elements may have used any of our builds. Put on one zero, their energies agreed within 0.13 meV per atom in nine of ten, but about one magnetic run in fifty ended in another state."}, "notes": ["A learned potential took the relaxation's first steps, and DFT finished it. No distortion of lower symmetry was looked for, except any that an order of spins or orbitals brings, so the crystal may be unstable against one.", "The values with spin–orbit coupling rest on a further run, with no atom moved. All the others leave it out.", "The hull is built from a list of measured and predicted phases of these elements, in the same method. Most of those were relaxed by a learned potential and then loosely by DFT, which in a few left the potential's cell as it was.", "In our tests the cohesive energies of 22 transition metals missed by 0.4 eV per atom on average, and a compound carries its elements' errors in proportion.", "The states at the Fermi level are averaged over about 0.1 eV.", "The formation energy is relative to fcc Sr (ferromagnetic in r²SCAN, unlike the real metal; the moments lower that metal by about 8 meV per Sr atom), fcc Au and tetragonal In.", "Our list of phases has no other structure of this formula, so none was compared."], "values": {"formation_energy_eV_per_atom": -0.635, "energy_above_hull_meV_per_atom": 58, "cohesive_energy_eV_per_atom": 2.99, "band_gap_eV": 0.0, "states_at_fermi_level_per_eV_per_atom": 0.66, "unenhanced_sommerfeld_coefficient_mJ_per_K2_per_mol_of_atoms": 1.55, "density_g_per_cm3": 6.63, "volume_Å3_per_atom": 30.5, "magnetic_order": "none", "formation_energy_with_spin_orbit_eV_per_atom": -0.634, "band_gap_with_spin_orbit_eV": 0.0, "states_at_fermi_level_with_spin_orbit_per_eV_per_atom": 0.62, "dimensions_of_bonding": 3, "is_polar": false, "nearest_neighbours_Å": {"Sr–Au": 3.31, "Sr–In": 3.52}, "neighbours": {"Sr": "4 Au at 3.31 Å, 4 In at 3.52 Å and 5 Sr (1 at 3.81 and 4 at 3.83 Å)", "Au": "8 Sr at 3.31 Å [cube]", "In": "8 Sr at 3.52 Å"}, "shortest_distances_of_other_pairs_Å": {"Au–Au": 3.83, "In–In": 3.83}, "lowest_mixture_of_other_formulas": [{"formula": "SrAu", "space_group": "P2_1/m", "share_of_atoms": 0.5, "formation_energy_eV_per_atom": -0.822, "structure_is_from": "the Materials Project"}, {"formula": "SrIn", "space_group": "Fdd2", "share_of_atoms": 0.5, "formation_energy_eV_per_atom": -0.564, "structure_is_from": "the Materials Project"}], "energy_above_that_mixture_meV_per_atom": 58}, "structure": {"cell": {"a": 3.829, "c": 8.319}, "sites": [["Sr", "2g", 0, 0, 0.2291], ["Au", "1c", 0.5, 0.5, 0], ["In", "1d", 0.5, 0.5, 0.5]], "relaxed_in": "r²SCAN", "before_relaxation": {"source": "a calculated one from the Alexandria database", "space_group": "P4/mmm", "cell": {"a": 3.848, "c": 8.393}, "sites": [["Sr", "2g", 0, 0, 0.2286], ["Au", "1c", 0.5, 0.5, 0], ["In", "1d", 0.5, 0.5, 0.5]]}}, "notes_on_the_results": {"notes": ["No lower state came from starting with parallel or opposed spins."]}, "run_times": {"relaxation_and_ground_state": ["The learned potential PET-MAD, first guess at the structure, which DFT may not use (4 atoms): 12 s on 4 vCPUs (AMD EPYC).", "r²SCAN single point, 10 runs: from 5 s (4 atoms, 294 k-points, light settings) to 21 s (8 atoms, 150 k-points, spin-polarised, light settings) on 4 vCPUs (AMD EPYC), summing to 2.0 min.", "r²SCAN relaxation (4 atoms, 294 k-points, 4 steps): 11 s on 4 vCPUs (AMD EPYC).", "r²SCAN relaxation (4 atoms, 1,690 k-points, 4 steps): 10 s on 16 vCPUs (AMD EPYC).", "r²SCAN single point with band energies (4 atoms, 384 k-points, bands at 178 k-points): 10 s on 4 vCPUs (AMD EPYC).", "r²SCAN single point with density of states (4 atoms, 1,152 k-points): 18 s on 4 vCPUs (AMD EPYC).", "r²SCAN+SOC single point with density of states (4 atoms, 1,152 k-points): 16 s on 16 vCPUs (AMD EPYC).", "Together these used 18 vCPU-minutes."]}}